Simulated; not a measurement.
{"formula": "Pb6SeS5", "space_group": "C2/m", "property": "band gap", "method": {"name": "HSE06, without phonons or spin–orbit coupling, but for the values that name the coupling", "program": "dft", "known_error": "In our tests on 56 compounds of Tl, Pb or Bi, HSE06 without spin–orbit coupling missed the measured gap by 0.5 eV on average, and was usually too wide."}, "notes": ["The change that spin–orbit coupling makes to the gap is from HSE06 made self-consistent with it.", "The gap with the coupling is the one to compare with measurement.", "In our tests on 16 gaps under 4 eV, HSE06 with the coupling was 0.2 eV narrower than measured on average, and it can be 1 eV narrower in an ionic crystal.", "Coordinates of k are in the reciprocal axes of the conventional cell.", "The remaining notes are on the crystal's structure and ground state.", "The ground state's two gaps alone don't show whether spin–orbit coupling has inverted the bands."], "caution": "Some of these results are doubtful; see the notes after them.", "structure": {"cell": {"a": 7.317, "b": 12.682, "c": 7.319, "beta": 109.51}, "sites": [["Pb", "4i", 0.2546, 0, 0.7455], ["Pb", "8j", 0.2459, 0.3303, 0.7476], ["Se", "2a", 0, 0, 0], ["S", "2d", 0, 0.5, 0.5], ["S", "4g", 0, 0.3321, 0], ["S", "4h", 0, 0.1639, 0.5]], "relaxed_in": "r²SCAN+rVV10", "starting_structure": "a calculated one from the Alexandria database"}, "values": {"band_gap_eV": 0.79, "gap_type": "direct", "valence_top_at": "Γ", "conduction_bottom_at": "Γ", "least_direct_gap_eV": 0.79, "band_gap_with_spin_orbit_eV": 0.28, "least_direct_gap_with_spin_orbit_eV": 0.28}, "ground_state": {"method": "r²SCAN+rVV10", "program": "dft", "energy_above_hull_meV_per_atom": 3, "band_gap_eV": 0.58, "band_gap_with_spin_orbit_eV": 0.09, "magnetic_order": "none"}, "notes_on_the_results": {"notes": ["The valence bands are as high at the zone-boundary point k = (0, 1, 0), to within 0.01 eV.", "In so narrow a gap the coupling may have inverted the bands, which this calculation doesn't check."]}, "run_times": {"this_property": ["HSE06 single point with band energies, 3 runs (12 atoms): from 17 s (18 k-points, bands at 3 k-points) to 55 s (60 k-points, bands at 3 k-points) on 16 vCPUs, summing to 95 s.", "HSE06+SOC single point (12 atoms, 36 k-points): 4.5 min on 16 vCPUs (Intel Xeon).", "HSE06+SOC single point with band energies, 2 runs (12 atoms, 36 k-points, bands at 5 k-points): 3.0 to 4.3 min each on 32 vCPUs (Intel Xeon).", "Together these used 5.6 vCPU-hours."]}}